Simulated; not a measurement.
{"formula": "HfCuIn", "space_group": "Cmcm", "property": "optical response and colour of a metal", "method": {"name": "r²SCAN", "program": "dft", "known_error": "In our tests on 21 metals, its reflectance near 633 nm missed the measured one by 4 percentage points in the median, but by 19 to 28 in copper, TiN and AuAl₂, and in an earlier test by 38 in VN."}, "notes": ["The spectrum is that of independent particles, without local fields or spin–orbit coupling. The free electrons' damping isn't calculated, but taken as 0.1 eV. The transitions between bands are smeared by 0.1 eV, and their lifetimes, which would smooth peaks and dips, are left out.", "A reflectance is a flat surface's at normal incidence, and the colour is that of its mirror reflection in daylight. They and ε are means over polarisations. The film is free-standing and has that mean ε, and the sunlight is AM1.5G. The sphere is far smaller than the wavelength, and a value for a range is a mean over photon energy.", "r²SCAN puts the filled d bands of Cu too high, so any transitions from them begin too low, in a true metal by some tenths of an eV.", "The lowest plasmon is taken as the first energy at which ε₁ rises through zero with an ε₂ under 2, or under 5 if that zero is sharp. The strongest peak of energy loss can lie far higher. Over 8 eV ε₁ often grazes zero, so the plasmon can be many eV wide, and another zero could have counted. Its energy hasn't been tested against measurement."], "values": {"unscreened_plasma_energy_of_free_electrons_eV": 3.93, "least_unscreened_plasma_energy_over_polarisations_eV": 3.18, "polarisation_of_plasmon_and_onset": "along c", "lowest_plasmon_eV": 13.63, "interband_onset_eV": null, "reflectance_percent": {"450 nm": 48, "550 nm": 53, "633 nm": 53, "650 nm": 53}, "permittivity_at_633_nm": {"ε1": 4.5, "ε2": 23}, "interband_ε2": {"0.5 eV": 34, "0.75 eV": 25, "1 eV": 28, "1.25 eV": 23, "1.5 eV": 22, "2 eV": 23, "3 eV": 17, "5 eV": 11}, "colour_CIELAB": {"L*": 78, "a*": -1, "b*": 3, "C*": 3}, "sunlight_absorbed_by_an_opaque_piece_percent": 46, "daylight_through_a_10_nm_film_percent": 21, "width_of_hyperbolic_range_eV": 0.0, "absorption_of_a_small_sphere_in_water_um2_per_um3": {"400 to 700 nm": 13, "700 to 1350 nm": 5.1}, "mean_interband_ε2_from_800_to_2500_nm": 25}, "structure": {"cell": {"a": 4.377, "b": 11.19, "c": 4.375}, "sites": [["Hf", "4c", 0, 0.1024, 0.25], ["Cu", "4c", 0, 0.7507, 0.25], ["In", "4c", 0, 0.3995, 0.25]], "relaxed_in": "r²SCAN", "starting_structure": "a guess, made by putting other elements into a known structure and scaling its cell"}, "ground_state": {"method": "r²SCAN", "program": "dft", "energy_above_hull_meV_per_atom": 58, "magnetic_order": "none"}, "notes_on_the_results": {"notes": ["The free electrons' plasma energy is 3.93 eV (4.0 along a, 3.2 along b and 4.5 along c). The plasmon is given for light polarised along c, where the crystal conducts best. That polarisation's ε₁ first rises through zero at 1.25 eV, but with an ε₂ of 21 that is too damped to count as a plasmon. The lowest zero that is sharp, or has little loss, is the plasmon at 13.63 eV.", "For light polarised along c, the ε₂ of the transitions between bands is already over 1 at 0.3 eV, the lowest energy that is looked at, so no onset is given. A clear window, in which it stays under 1 just above the plasmon, is looked for only where the plasmon lies under 5 eV.", "At 633 nm, depending on the polarisation, it reflects 56% along a, 53% along b and 49% along c, a contrast of 7 points.", "The absorption of a small sphere of it in water has no strong, clear peak between 0.5 and 5 eV, but rises to 46 μm² per μm³ by 5 eV. The sphere's plasmon needs ε₁ near −3.5 and a small ε₂.", "From 2.97 eV to 3.72 eV, ε₁ is negative for one polarisation and positive for another, and that is the widest of several such stretches. But to count as hyperbolic it has to be larger in size than ε₂ in both, and no such range is 0.05 eV wide. Within that stretch it comes nearest at 3.48 eV, where ε is 1.5 + 13i along a, −2.9 + 15i along b and 0.23 + 14i along c."]}, "run_times": {"this_property": ["r²SCAN single point with independent-particle optics (6 atoms, 576 k-points, 288-point k-mesh for the optics, 102 bands, k·p interpolation between the k-points): 72 s on 4 vCPUs (Intel Xeon)."]}}